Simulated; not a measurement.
{"formula": "Fe3Pd12Ga", "space_group": "P4/mmm", "property": "relaxed structure and formation energy", "method": {"name": "r²SCAN", "program": "dft", "known_error": "On magnetic metals in our tests, it missed measured formation enthalpies by 0.08 eV per atom and volumes by 2% on average. Its competing phases and elements may have used any of our builds. Put on one zero, their energies agreed within 0.13 meV per atom in nine of ten, but about one magnetic run in fifty ended in another state."}, "notes": ["A learned potential took the relaxation's first steps, and DFT finished it. No distortion of lower symmetry was looked for, except any that an order of spins or orbitals brings, so the crystal may be unstable against one.", "The hull is built from a list of measured and predicted phases of these elements, in the same method. Most of those were relaxed by a learned potential and then loosely by DFT, which in a few left the potential's cell as it was.", "In our tests the cohesive energies of 22 transition metals missed by 0.4 eV per atom on average, and a compound carries its elements' errors in proportion.", "The states at the Fermi level are averaged over about 0.1 eV.", "A label such as Fe1 counts that element's sites, in the structure's order.", "Our list of phases has no other structure of this formula, so none was compared.", "r²SCAN puts the magnetic metals Cr, Fe and Co too low in energy beside many of their compounds, so one that has been made can seem unstable, most of all where that element is among its competing phases. In our tests, the formation energies of CoSb, Co₂P, Zr₂Co, HfCo₂, FeGe, FeSi and Cr₃Si lay about 0.1 to 0.2 eV per atom above measured ones, but those of Pt's alloys with Cr or Fe (CrPt₃, FePt, FePt₃ and Fe₃Pt) lay about as far below.", "r²SCAN can give a metal moments that are too large, or that the real one lacks, and can choose the wrong order."], "caution": "Some of these results are doubtful; see the notes after them.", "structure": {"cell": {"a": 3.87, "c": 15.436}, "sites": [["Fe", "1a", 0, 0, 0], ["Fe", "2g", 0, 0, 0.2511], ["Pd", "1c", 0.5, 0.5, 0], ["Pd", "1d", 0.5, 0.5, 0.5], ["Pd", "2h", 0.5, 0.5, 0.2483], ["Pd", "4i", 0, 0.5, 0.1241], ["Pd", "4i", 0, 0.5, 0.3729], ["Ga", "1b", 0, 0, 0.5]], "relaxed_in": "r²SCAN", "before_relaxation": {"source": "a calculated one from the Alexandria database", "space_group": "P4/mmm", "cell": {"a": 3.901, "c": 15.589}, "sites": [["Fe", "1a", 0, 0, 0], ["Fe", "2g", 0, 0, 0.251], ["Pd", "1c", 0.5, 0.5, 0], ["Pd", "1d", 0.5, 0.5, 0.5], ["Pd", "2h", 0.5, 0.5, 0.248], ["Pd", "4i", 0, 0.5, 0.1241], ["Pd", "4i", 0, 0.5, 0.3724], ["Ga", "1b", 0, 0, 0.5]]}}, "values": {"formation_energy_eV_per_atom": -0.231, "energy_above_hull_meV_per_atom": 18, "cohesive_energy_eV_per_atom": 4.36, "band_gap_eV": 0.0, "states_at_fermi_level_per_eV_per_atom": 0.5, "unenhanced_sommerfeld_coefficient_mJ_per_K2_per_mol_of_atoms": 1.18, "density_g_per_cm3": 10.88, "volume_Å3_per_atom": 14.45, "magnetic_order": "ferromagnetic", "kind_of_order_is_decided_in_this_method": false, "net_moment_μB_per_formula_unit": 13.49, "dimensions_of_bonding": 3, "is_polar": false, "nearest_neighbours_Å": {"Fe–Pd": 2.7, "Pd–Pd": 2.72, "Pd–Ga": 2.74}, "neighbours": {"Fe1 and Fe2": "12 Pd at 2.70 to 2.75 Å [cuboctahedron]", "Pd1, Pd3 and Pd4": "8 Pd at 2.72 to 2.74 Å and 4 Fe at 2.72 to 2.75 Å [cuboctahedron]", "Pd2": "4 Ga at 2.74 Å and 8 Pd at 2.76 Å [cuboctahedron]", "Pd5": "2 Fe at 2.70 Å, 8 Pd (2 at 2.73, 4 at 2.74 and 2 at 2.76 Å) and 2 Ga at 2.76 Å [cuboctahedron]", "Ga": "12 Pd (4 at 2.74 and 8 at 2.76 Å) [cuboctahedron]"}, "shortest_distances_of_other_pairs_Å": {"Fe–Ga": 3.84, "Fe–Fe": 3.87, "Ga–Ga": 3.87}, "lowest_mixture_of_other_formulas": [{"formula": "Fe2Pd7", "space_group": "Fmmm", "share_of_atoms": 0.75, "formation_energy_eV_per_atom": -0.157, "structure_is_by_analogy": true}, {"formula": "Pd2Ga", "space_group": "Pnma", "share_of_atoms": 0.188, "formation_energy_eV_per_atom": -0.645, "structure_is_from": "the Materials Project"}, {"formula": "FePd2", "space_group": "I4/mmm", "share_of_atoms": 0.062, "formation_energy_eV_per_atom": -0.161, "structure_is_from": "Alexandria"}], "energy_above_that_mixture_meV_per_atom": 18}, "notes_on_the_results": {"notes": ["The formation energy is relative to ferromagnetic bcc Fe, fcc Pd (ferromagnetic in r²SCAN, unlike the real metal; the moments lower that metal by about 10 meV per Pd atom) and α-Ga.", "The magnetic order is undecided, since the lowest states are too close to rank with confidence."]}, "run_times": {"relaxation_and_ground_state": ["The learned potential PET-OMat, first guess at the structure, which DFT may not use (16 atoms): 8 s on 4 vCPUs (Intel Xeon).", "r²SCAN single point, 4 runs (16 atoms): from 29 s (36 k-points, spin-polarised) to 62 s (200 k-points, spin-polarised, light settings) on 4 vCPUs (Intel Xeon), summing to 2.9 min.", "r²SCAN single point, 19 runs (spin-polarised): from 9 s (16 atoms, 256 k-points, light settings) to 4.1 min (64 atoms, 64 k-points, light settings) on 16 vCPUs, summing to 18 min.", "r²SCAN relaxation, 2 runs (spin-polarised): 19 s (16 atoms, 196 k-points, 5 steps) and 5.0 min (32 atoms, 576 k-points, 4 steps) on 16 vCPUs (Intel Xeon).", "r²SCAN single point with band energies (16 atoms, 1,152 k-points, bands at 111 k-points, spin-polarised): 2.7 min on 16 vCPUs (Intel Xeon).", "Together these used 7.2 vCPU-hours."]}}